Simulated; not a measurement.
{"formula": "Ga3AlN4", "space_group": "Cm", "property": "surface energy and band edges", "of": {"face": "(1 1 -1)", "terminations": ["Ga2N2, with GaAlN2 at 0.91 Å beneath it as cut", "GaAlN2, with Ga2N2 at 0.91 Å beneath it as cut"]}, "method": {"name": "r²SCAN on a slab, with HSE06 for the band edges that are marked so", "program": "dft", "known_error": "In our tests on ten faces, ionisation energies were on average 0.4 eV off in HSE06 and 0.8 in r²SCAN, and up to 1.1 and 1.7 too low (MgO), and seven faces' affinities 0.3 and 0.4 eV off on average, and up to 0.9 and 1.2; the surface energy is untested."}, "notes": ["The band edges are the crystal's own, and leave out the face's states in the gap, which either side may hold.", "The cut breaks 9.2 Ga–N (1.93 to 1.95 Å) and 3.1 Al–N (1.90 Å) bonds per nm², for the two new faces together.", "The slab's two sides differ, so its energy and stress are their means, and any pair of numbers is in the order of the terminations.", "The slab is bare and stoichiometric. A learned potential (PET-OMat) chose its cut and starting positions, from which r²SCAN relaxed it, with its middle held. A reconstruction may have been missed.", "The remaining notes are on the crystal's structure and ground state.", "The gap in r²SCAN is typically 20 to 30% too narrow, by our tests."], "caution": "Some of these results are doubtful; see the notes after them.", "structure": {"cell": {"a": 11.647, "b": 3.164, "c": 5.477, "beta": 118.05}, "sites": [["Ga", "2a", 0, 0, 0], ["Ga", "2a", 0.2487, 0, 0.5817], ["Ga", "2a", 0.498, 0, 0.4964], ["Al", "2a", 0.7482, 0, 0.0808], ["N", "2a", 0.1908, 0, 0.1837], ["N", "2a", 0.4379, 0, 0.7712], ["N", "2a", 0.6879, 0, 0.6937], ["N", "2a", 0.9332, 0, 0.2651]], "relaxed_in": "r²SCAN", "starting_structure": "an ordered model of a disordered alloy, made by putting other elements into a structure from the Materials Project or the Crystallography Open Database and relaxing it with the learned potential PET-OMat", "slab": {"atoms": 48, "thickness_A": 16.4, "surface_cell": {"a": 6.03, "b": 6.03, "gamma": 63.2}}}, "values": {"mean_surface_energy_J_per_m2": 1.99, "ionisation_energy_eV": [6.03, 5.98], "electron_affinity_eV": [3.13, 3.08], "ionisation_energy_hse06_eV": [6.43, 6.44], "electron_affinity_hse06_eV": [2.7, 2.71], "filled_surface_states_above_valence_top_eV": 0.15, "empty_surface_states_below_conduction_bottom_eV": 0.37, "mean_tensile_surface_stress_averaged_over_directions_N_per_m": -1.5, "outer_atoms_move_out_from_slab_middle_A": [{"N": -0.07, "Ga": -0.25}, {"N": 0.0, "Al": -0.29, "Ga": -0.26}]}, "ground_state": {"method": "r²SCAN", "program": "dft", "energy_above_hull_meV_per_atom": 4, "magnetic_order": "none"}, "notes_on_the_results": {"notes": ["The surface stress isn't converged with thickness: a thinner slab gives -1.2 N/m."]}, "run_times": {"this_property": ["The learned potential PET-OMat, first guess at the structure, which DFT may not use (8 atoms): 7 s on 4 vCPUs (Intel Xeon).", "The learned potential PET-OMat, screening and relaxations of candidate slabs, 4 runs (at most 128 atoms): from 37 s (1 face) to 5.3 min (14 faces) on 16 vCPUs (AMD EPYC), summing to 7.7 min.", "r²SCAN single point, 13 runs: from 9 s (24 atoms, 28 k-points, cell with vacuum) to 2.1 min (40 atoms, 162 k-points, cell with vacuum) on 16 vCPUs (AMD EPYC), summing to 8.8 min.", "r²SCAN single point, 8 runs: from 8 s (8 atoms, 126 k-points) to 52 s (32 atoms, 28 k-points, cell with vacuum) on 4 vCPUs (AMD EPYC), summing to 2.6 min.", "r²SCAN relaxation in a fixed cell, 7 runs (cell with vacuum): from 14 s (24 atoms, 18 k-points, 5 steps) to 91 s (40 atoms, 72 k-points, 5 steps) on 16 vCPUs (AMD EPYC), summing to 3.7 min.", "r²SCAN single point with band energies, 2 runs (48 atoms, cell with vacuum): 39 s (16 k-points, bands at 20 k-points) and 40 s (14 k-points, bands at 23 k-points) on 16 vCPUs (AMD EPYC).", "r²SCAN single point with band energies, 2 runs (8 atoms, bands at 1 k-point): 7 s (80 k-points) and 9 s (135 k-points) on 4 vCPUs (AMD EPYC).", "HSE06 single point (8 atoms, 135 k-points): 12 s on 16 vCPUs (AMD EPYC).", "HSE06 single point, 3 runs (cell with vacuum): from 2.8 min (32 atoms, 4 k-points) to 4.8 min (24 atoms, 28 k-points) on 16 vCPUs (AMD EPYC), summing to 11 min.", "Together these used 9.0 vCPU-hours.", "These runs were for 4 cuts of its faces together."]}}